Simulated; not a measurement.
{"formula": "BiInTe", "space_group": "Pnma", "property": "surface energy and band edges", "of": {"face": "(1 0 1)", "termination": "Te, with InTe at 1.79 Å beneath it as cut"}, "method": {"name": "r²SCAN+rVV10 on a slab, with HSE06 for the band edges that are marked so", "program": "dft", "known_error": "In our tests on ten faces, ionisation energies were on average 0.4 eV off in HSE06 and 0.8 in r²SCAN, and up to 1.1 and 1.7 too low (MgO), and seven faces' affinities 0.3 and 0.4 eV off on average, and up to 0.9 and 1.2; the surface energy is untested."}, "notes": ["The band edges are the crystal's own, and leave out the face's states in the gap.", "The cut isn't flat, but goes round some atoms.", "The cut breaks 2.5 In–Te (2.85 Å) bonds per nm², for the two new faces together.", "The slab is bare and stoichiometric. A learned potential (PET-OMat) chose its cut and starting positions, from which r²SCAN+rVV10 relaxed it, with its middle held. A reconstruction may have been missed.", "The remaining notes are on the crystal's structure and ground state.", "The ground state's two gaps alone don't show whether spin–orbit coupling has inverted the bands.", "Without spin–orbit coupling, the gap in r²SCAN+rVV10 of a compound of Pb, Bi or Po can be far wider than the real one, as it is in PbTe and Bi₂Te₃.", "With spin–orbit coupling a gap in r²SCAN+rVV10 is usually too narrow, unless the bands are inverted, so it needn't be nearer the real one than the gap without."], "caution": "Some of these results are doubtful; see the notes after them.", "values": {"surface_energy_J_per_m2": 0.42, "ionisation_energy_eV": 5.19, "electron_affinity_eV": 4.44, "ionisation_energy_hse06_eV": 5.32, "electron_affinity_hse06_eV": 4.36, "gap_at_face_eV": 0.63, "empty_surface_states_below_conduction_bottom_eV": 0.12, "tensile_surface_stress_averaged_over_directions_N_per_m": 0.1, "outer_atoms_move_out_from_slab_middle_A": {"Te": 0.13}}, "structure": {"cell": {"a": 17.417, "b": 4.414, "c": 5.393}, "sites": [["Bi", "4c", 0.0322, 0.25, 0.1655], ["In", "4c", 0.1699, 0.25, 0.8651], ["Te", "4c", 0.3261, 0.25, 0.0216]], "relaxed_in": "r²SCAN+rVV10", "starting_structure": "a calculated one from the Open Quantum Materials Database", "slab": {"atoms": 36, "thickness_A": 15.5, "surface_cell": {"a": 4.41, "b": 18.23, "gamma": 90.0}}}, "ground_state": {"method": "r²SCAN+rVV10", "program": "dft", "energy_above_hull_meV_per_atom": 0, "magnetic_order": "none"}, "notes_on_the_results": {"notes": ["The surface energy isn't converged with thickness: a thinner slab gives 0.51 J/m².", "The gap at the face isn't converged with thickness: a thinner slab's is at most 0.00 eV.", "HSE06 was run on a mesh that is coarse for a slab with no gap, so its band edges are less sure.", "The surface stress isn't converged with thickness: a thinner slab gives 0.4 N/m.", "The values leave out spin–orbit coupling, which takes the crystal's gap from 0.76 to 0.27 eV, and can move both band edges. If it inverts the bands, the real face may have states that cross the gap."]}, "run_times": {"this_property": ["The learned potential PET-OMat, first guess at the structure, which DFT may not use (12 atoms): 13 s on 4 vCPUs (AMD EPYC).", "The learned potential PET-OMat, screening and relaxations of candidate slabs, 3 runs (at most 128 atoms): from 45 s (1 face) to 6.9 min (15 faces) on 16 vCPUs (AMD EPYC), summing to 8.6 min.", "r²SCAN+rVV10 relaxation in a fixed cell, 7 runs (cell with vacuum): from 13 s (12 atoms, 25 k-points, 5 steps) to 82 s (36 atoms, 18 k-points, 11 steps) on 16 vCPUs (AMD EPYC), summing to 5.5 min.", "r²SCAN+rVV10 single point, 7 runs: from 19 s (24 atoms, 10 k-points, cell with vacuum) to 53 s (36 atoms, 39 k-points, cell with vacuum) on 16 vCPUs, summing to 4.4 min.", "r²SCAN+rVV10 single point, 5 runs: from 15 s (12 atoms, 12 k-points, cell with vacuum) to 36 s (24 atoms, 4 k-points, cell with vacuum) on 4 vCPUs (AMD EPYC), summing to 2.1 min.", "r²SCAN+rVV10 single point with band energies, 3 runs (cell with vacuum): from 73 s (24 atoms, 42 k-points, bands at 33 k-points) to 90 s (36 atoms, 14 k-points, bands at 21 k-points) on 16 vCPUs (AMD EPYC), summing to 4.0 min.", "r²SCAN+rVV10 single point with band energies, 2 runs (12 atoms, bands at 1 k-point): 11 s (36 k-points) and 12 s (50 k-points) on 4 vCPUs (AMD EPYC).", "HSE06 single point with band energies (12 atoms, 36 k-points, bands at 4 k-points): 30 s on 32 vCPUs (AMD EPYC).", "HSE06 single point, 3 runs (cell with vacuum): from 2.1 min (12 atoms, 12 k-points) to 2.3 h (24 atoms, 10 k-points) on 16 vCPUs (AMD EPYC), summing to 2.5 h.", "Together these used 47 vCPU-hours.", "These runs were for 3 cuts of its faces together."]}}